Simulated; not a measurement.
{"formula": "Ba2TiGe2O8", "space_group": "P4bm", "property": "shifts of the vibrations at Γ with pressure", "method": {"name": "harmonic modes at Γ, from force constants by perturbation theory in r²SCAN, in cells with 2% less and more volume, with the shape and atoms relaxed", "program": "The DFT code, with our own scripts for the modes and their slopes", "known_error": "In our tests on 14 insulators without moments, half of 62 measured slopes, all under 10 cm⁻¹ per GPa, were met within 0.4, and nine in ten within 1.1."}, "notes": ["A Grüneisen parameter is −d ln ν/d ln V, and a slope is that times the frequency over the bulk modulus, both at zero pressure and 0 K.", "Under 50 cm⁻¹ neither a Grüneisen parameter nor a slope counts as a value, since a small error in the forces can change them much.", "In our tests, two codes' Grüneisen parameters differed by up to 0.15 for lines above 170 cm⁻¹, and mostly by up to 0.4 for those from 90 to 150, and none under 90 was compared. For a line near 90 cm⁻¹ that pressure softens fast, they were −5.9 and −4.4.", "Polar modes are taken at their transverse frequencies.", "The remaining notes are on the crystal's structure and ground state.", "A measured crystal that otherwise matches it is reported with a distortion to a lower symmetry, which the calculated one lacks.", "In a wide-gap oxide of Ti, V, Nb, Ta, Mo or W, the gap in r²SCAN is typically 0 to 15% below the measured edge of absorption, by our tests."], "caution": "Some of these results are doubtful; see the notes after them.", "structure": {"cell": {"a": 8.762, "c": 5.365}, "sites": [["Ba", "4c", 0.172, 0.672, 0], ["Ti", "2a", 0, 0, 0.4425], ["Ge", "4c", 0.3681, 0.8681, 0.4784], ["O", "2a", 0, 0, 0.7568], ["O", "2b", 0.5, 0, 0.3414], ["O", "4c", 0.3729, 0.8729, 0.7972], ["O", "8d", 0.0806, 0.1985, 0.3296]], "relaxed_in": "r²SCAN", "starting_structure": "a measured one from the Crystallography Open Database"}, "values": {"highest_mode_slope_cm-1_per_GPa": 2.6, "highest_mode_gruneisen_parameter": 0.21, "least_gruneisen_parameter_of_modes_from_50_cm-1": -1.7, "modes": [{"frequency_cm-1": 34, "symmetry": "B1", "allowed_in": "Raman", "gruneisen_parameter": null, "slope_cm-1_per_GPa": null, "kinetic_energy_and_motion": "Ba 100%"}, {"frequency_cm-1": 35, "symmetry": "E", "allowed_in": "Raman and infrared", "gruneisen_parameter": null, "slope_cm-1_per_GPa": null, "kinetic_energy_and_motion": "Ba 59%, O 27%"}, {"frequency_cm-1": 50, "symmetry": "A2", "allowed_in": "neither Raman nor infrared", "gruneisen_parameter": null, "slope_cm-1_per_GPa": null, "kinetic_energy_and_motion": "Ba 57%, O 40%"}, {"frequency_cm-1": 71, "symmetry": "E", "allowed_in": "Raman and infrared", "gruneisen_parameter": 1.8, "slope_cm-1_per_GPa": 1.7, "kinetic_energy_and_motion": "Ba 78%"}, {"frequency_cm-1": 75, "symmetry": "A2", "allowed_in": "neither Raman nor infrared", "gruneisen_parameter": -1.7, "slope_cm-1_per_GPa": -1.8, "kinetic_energy_and_motion": "O 43%, Ba 30%"}, {"frequency_cm-1": 89, "symmetry": "B2", "allowed_in": "Raman", "gruneisen_parameter": 2.2, "slope_cm-1_per_GPa": 2.7, "kinetic_energy_and_motion": "Ba 98%"}, {"frequency_cm-1": 91, "symmetry": "A1", "allowed_in": "Raman and infrared", "gruneisen_parameter": 1.1, "slope_cm-1_per_GPa": 1.4, "kinetic_energy_and_motion": "Ba 86%"}, {"frequency_cm-1": 96, "symmetry": "E", "allowed_in": "Raman and infrared", "gruneisen_parameter": 0.8, "slope_cm-1_per_GPa": 1.1, "kinetic_energy_and_motion": "O 58%, Ge 18%, Ti 16%"}, {"frequency_cm-1": 108, "symmetry": "E", "allowed_in": "Raman and infrared", "gruneisen_parameter": 2.1, "slope_cm-1_per_GPa": 3.1, "kinetic_energy_and_motion": "Ba 77%"}, {"frequency_cm-1": 112, "symmetry": "B2", "allowed_in": "Raman", "gruneisen_parameter": 1.1, "slope_cm-1_per_GPa": 1.7, "kinetic_energy_and_motion": "Ge 56%, O 40%"}, {"frequency_cm-1": 118, "symmetry": "A1", "allowed_in": "Raman and infrared", "gruneisen_parameter": 1.5, "slope_cm-1_per_GPa": 2.4, "kinetic_energy_and_motion": "Ba 48%, O 30%"}, {"frequency_cm-1": 132, "symmetry": "E", "allowed_in": "Raman and infrared", "gruneisen_parameter": 1.2, "slope_cm-1_per_GPa": 2.2, "kinetic_energy_and_motion": "O 44%, Ge 37%, Ba 17%"}, {"frequency_cm-1": 133, "symmetry": "B1", "allowed_in": "Raman", "gruneisen_parameter": 1.0, "slope_cm-1_per_GPa": 1.9, "kinetic_energy_and_motion": "O 56%, Ge 44%"}, {"frequency_cm-1": 137, "symmetry": "B2", "allowed_in": "Raman", "gruneisen_parameter": 1.9, "slope_cm-1_per_GPa": 3.6, "kinetic_energy_and_motion": "Ba 95%"}, {"frequency_cm-1": 137, "symmetry": "A2", "allowed_in": "neither Raman nor infrared", "gruneisen_parameter": 1.1, "slope_cm-1_per_GPa": 2.0, "kinetic_energy_and_motion": "O 73%, Ti 15%"}, {"frequency_cm-1": 152, "symmetry": "E", "allowed_in": "Raman and infrared", "gruneisen_parameter": 0.3, "slope_cm-1_per_GPa": 0.7, "kinetic_energy_and_motion": "O 58%, Ge 37%"}, {"frequency_cm-1": 170, "symmetry": "E", "allowed_in": "Raman and infrared", "gruneisen_parameter": 0.43, "slope_cm-1_per_GPa": 1.0, "kinetic_energy_and_motion": "O 85%"}, {"frequency_cm-1": 171, "symmetry": "E", "allowed_in": "Raman and infrared", "gruneisen_parameter": 0.63, "slope_cm-1_per_GPa": 1.5, "kinetic_energy_and_motion": "O 52%, Ge 42%"}, {"frequency_cm-1": 183, "symmetry": "A1", "allowed_in": "Raman and infrared", "gruneisen_parameter": 1.49, "slope_cm-1_per_GPa": 3.7, "kinetic_energy_and_motion": "O 50%, Ge 31%"}, {"frequency_cm-1": 196, "symmetry": "A2", "allowed_in": "neither Raman nor infrared", "gruneisen_parameter": 0.44, "slope_cm-1_per_GPa": 1.2, "kinetic_energy_and_motion": "O 42%, Ge 31%, Ti 27%"}, {"frequency_cm-1": 197, "symmetry": "A1", "allowed_in": "Raman and infrared", "gruneisen_parameter": 0.29, "slope_cm-1_per_GPa": 0.8, "kinetic_energy_and_motion": "O 65%, Ge 21%"}, {"frequency_cm-1": 216, "symmetry": "B2", "allowed_in": "Raman", "gruneisen_parameter": 1.05, "slope_cm-1_per_GPa": 3.1, "kinetic_energy_and_motion": "O 52%, Ge 47%"}, {"frequency_cm-1": 226, "symmetry": "E", "allowed_in": "Raman and infrared", "gruneisen_parameter": 0.95, "slope_cm-1_per_GPa": 2.9, "kinetic_energy_and_motion": "O 88%"}, {"frequency_cm-1": 238, "symmetry": "A1", "allowed_in": "Raman and infrared", "gruneisen_parameter": 0.66, "slope_cm-1_per_GPa": 2.1, "kinetic_energy_and_motion": "O 56%, Ti 24%, Ge 18%"}, {"frequency_cm-1": 253, "symmetry": "E", "allowed_in": "Raman and infrared", "gruneisen_parameter": 1.05, "slope_cm-1_per_GPa": 3.6, "kinetic_energy_and_motion": "O 90%"}, {"frequency_cm-1": 277, "symmetry": "B1", "allowed_in": "Raman", "gruneisen_parameter": 0.39, "slope_cm-1_per_GPa": 1.5, "kinetic_energy_and_motion": "O 79%, Ge 21%"}, {"frequency_cm-1": 292, "symmetry": "E", "allowed_in": "Raman and infrared", "gruneisen_parameter": 0.3, "slope_cm-1_per_GPa": 1.2, "kinetic_energy_and_motion": "O 77%, Ge 16%"}, {"frequency_cm-1": 307, "symmetry": "E", "allowed_in": "Raman and infrared", "gruneisen_parameter": 0.36, "slope_cm-1_per_GPa": 1.5, "kinetic_energy_and_motion": "O 71%, Ti 25%"}, {"frequency_cm-1": 313, "symmetry": "A2", "allowed_in": "neither Raman nor infrared", "gruneisen_parameter": 0.28, "slope_cm-1_per_GPa": 1.2, "kinetic_energy_and_motion": "O 60%, Ge 38%"}, {"frequency_cm-1": 340, "symmetry": "B2", "allowed_in": "Raman", "gruneisen_parameter": 0.78, "slope_cm-1_per_GPa": 3.6, "kinetic_energy_and_motion": "O 78%, Ge 22%"}, {"frequency_cm-1": 342, "symmetry": "B1", "allowed_in": "Raman", "gruneisen_parameter": 1.14, "slope_cm-1_per_GPa": 5.4, "kinetic_energy_and_motion": "O 93%"}, {"frequency_cm-1": 350, "symmetry": "E", "allowed_in": "Raman and infrared", "gruneisen_parameter": 0.45, "slope_cm-1_per_GPa": 2.1, "kinetic_energy_and_motion": "O 85%"}, {"frequency_cm-1": 358, "symmetry": "B1", "allowed_in": "Raman", "gruneisen_parameter": 0.39, "slope_cm-1_per_GPa": 1.9, "kinetic_energy_and_motion": "O 87%"}, {"frequency_cm-1": 363, "symmetry": "A1", "allowed_in": "Raman and infrared", "gruneisen_parameter": 0.45, "slope_cm-1_per_GPa": 2.2, "kinetic_energy_and_motion": "O 68%, Ge 32%"}, {"frequency_cm-1": 376, "symmetry": "E", "allowed_in": "Raman and infrared", "gruneisen_parameter": 0.36, "slope_cm-1_per_GPa": 1.9, "kinetic_energy_and_motion": "O 72%, Ti 20%"}, {"frequency_cm-1": 381, "symmetry": "B2", "allowed_in": "Raman", "gruneisen_parameter": 0.61, "slope_cm-1_per_GPa": 3.2, "kinetic_energy_and_motion": "O 93%"}, {"frequency_cm-1": 442, "symmetry": "E", "allowed_in": "Raman and infrared", "gruneisen_parameter": 0.88, "slope_cm-1_per_GPa": 5.3, "kinetic_energy_and_motion": "Ti 40%, O 40%, Ge 20%; stretches Ti–O"}, {"frequency_cm-1": 448, "symmetry": "A2", "allowed_in": "neither Raman nor infrared", "gruneisen_parameter": 0.67, "slope_cm-1_per_GPa": 4.2, "kinetic_energy_and_motion": "O 80%"}, {"frequency_cm-1": 458, "symmetry": "B2", "allowed_in": "Raman", "gruneisen_parameter": 0.57, "slope_cm-1_per_GPa": 3.6, "kinetic_energy_and_motion": "O 85%, Ge 15%"}, {"frequency_cm-1": 468, "symmetry": "A1", "allowed_in": "Raman and infrared", "gruneisen_parameter": 0.73, "slope_cm-1_per_GPa": 4.7, "kinetic_energy_and_motion": "O 74%, Ge 18%"}, {"frequency_cm-1": 480, "symmetry": "E", "allowed_in": "Raman and infrared", "gruneisen_parameter": 0.73, "slope_cm-1_per_GPa": 4.8, "kinetic_energy_and_motion": "O 52%, Ti 34%"}, {"frequency_cm-1": 506, "symmetry": "B2", "allowed_in": "Raman", "gruneisen_parameter": 0.72, "slope_cm-1_per_GPa": 5.0, "kinetic_energy_and_motion": "O 74%, Ge 26%"}, {"frequency_cm-1": 509, "symmetry": "A1", "allowed_in": "Raman and infrared", "gruneisen_parameter": 0.57, "slope_cm-1_per_GPa": 4.0, "kinetic_energy_and_motion": "O 77%, Ge 22%"}, {"frequency_cm-1": 710, "symmetry": "B1", "allowed_in": "Raman", "gruneisen_parameter": 0.87, "slope_cm-1_per_GPa": 8.5, "kinetic_energy_and_motion": "O 85%; stretches Ge–O"}, {"frequency_cm-1": 741, "symmetry": "E", "allowed_in": "Raman and infrared", "gruneisen_parameter": 0.85, "slope_cm-1_per_GPa": 8.7, "kinetic_energy_and_motion": "O 87%; stretches Ge–O"}, {"frequency_cm-1": 743, "symmetry": "E", "allowed_in": "Raman and infrared", "gruneisen_parameter": 0.86, "slope_cm-1_per_GPa": 8.8, "kinetic_energy_and_motion": "O 91%; stretches Ge–O"}, {"frequency_cm-1": 787, "symmetry": "E", "allowed_in": "Raman and infrared", "gruneisen_parameter": 0.53, "slope_cm-1_per_GPa": 5.7, "kinetic_energy_and_motion": "O 83%, Ge 17%; stretches Ge–O"}, {"frequency_cm-1": 790, "symmetry": "B2", "allowed_in": "Raman", "gruneisen_parameter": 0.54, "slope_cm-1_per_GPa": 5.8, "kinetic_energy_and_motion": "O 81%, Ge 19%; stretches Ge–O"}, {"frequency_cm-1": 795, "symmetry": "A1", "allowed_in": "Raman and infrared", "gruneisen_parameter": 0.49, "slope_cm-1_per_GPa": 5.3, "kinetic_energy_and_motion": "O 85%; stretches Ge–O"}, {"frequency_cm-1": 813, "symmetry": "B2", "allowed_in": "Raman", "gruneisen_parameter": 0.69, "slope_cm-1_per_GPa": 7.7, "kinetic_energy_and_motion": "O 95%; stretches Ge–O"}, {"frequency_cm-1": 840, "symmetry": "A2", "allowed_in": "neither Raman nor infrared", "gruneisen_parameter": 0.42, "slope_cm-1_per_GPa": 4.8, "kinetic_energy_and_motion": "O 78%, Ti 16%; stretches Ti–O and Ge–O"}, {"frequency_cm-1": 857, "symmetry": "A1", "allowed_in": "Raman and infrared", "gruneisen_parameter": 0.36, "slope_cm-1_per_GPa": 4.3, "kinetic_energy_and_motion": "O 81%, Ti 17%; stretches Ti–O"}, {"frequency_cm-1": 879, "symmetry": "E", "allowed_in": "Raman and infrared", "gruneisen_parameter": 0.69, "slope_cm-1_per_GPa": 8.3, "kinetic_energy_and_motion": "O 94%; stretches Ge–O"}, {"frequency_cm-1": 900, "symmetry": "A2", "allowed_in": "neither Raman nor infrared", "gruneisen_parameter": 0.16, "slope_cm-1_per_GPa": 1.9, "kinetic_energy_and_motion": "O 83%; stretches Ti–O and Ge–O"}, {"frequency_cm-1": 900, "symmetry": "A1", "allowed_in": "Raman and infrared", "gruneisen_parameter": 0.21, "slope_cm-1_per_GPa": 2.6, "kinetic_energy_and_motion": "O 86%; stretches Ti–O and Ge–O"}], "bulk_modulus_GPa": 73, "percent_change_of_axes_for_1_percent_of_volume": {"a": 0.19, "c": 0.63}}, "ground_state": {"method": "r²SCAN", "program": "dft", "energy_above_hull_meV_per_atom": 9, "magnetic_order": "none"}, "notes_on_the_results": {"notes": ["Those differ slightly, which adds to the error of any difference between the runs, and can by itself fail a check.", "Its harmonic spectrum, by frozen waves, has a mode of 52i cm⁻¹ at A, so the crystal may distort at 0 K, and all of this is for the undistorted structure.", "The remaining notes are on the crystal's structure and ground state.", "The crystal's relaxation began in space group Cmm2 with 26 atoms in the primitive cell, and ended within 0.03 Å of the higher symmetry of space group P4bm."]}, "run_times": {"this_property": ["r²SCAN relaxation in a fixed cell, 6 runs (26 atoms, 90 k-points): from 20 s (1 step) to 55 s (5 steps) on 16 vCPUs (AMD EPYC), summing to 4.0 min.", "r²SCAN DFPT Γ-point phonons with their ground state (26 atoms, 24 k-points): 64 s on 16 vCPUs (AMD EPYC).", "r²SCAN DFPT Γ-point phonons with their ground state, 2 runs (26 atoms, 24 k-points): 12 to 15 min each on 16 vCPUs (AMD EPYC).", "Together these used 8.5 vCPU-hours."]}}